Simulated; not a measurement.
{"formula": "Co3Pd4", "space_group": "C2/m", "property": "magnetic ground state among collinear orders", "method": {"name": "r²SCAN", "program": "dft", "known_error": "On metals of V to Ni other than oxides and halides in our tests, it told rightly whether a magnet has a net moment or is an antiferromagnet in 82 of 96, made strong magnets' net moments 14% too large on average, and gave moments to 13 of 22 that have no magnetic order. Its competing phases and elements may have used one too. Put on one zero, their energies agreed within 0.13 meV per atom in nine of ten, but about one magnetic run in fifty ended in another state."}, "notes": ["The moments are spins alone, and a site's is that within a sphere whose radius is about 0.4 of its atom's shortest bond.", "A label such as Co1 counts that element's sites, in the structure's order.", "Moments that are too large can reverse the polarisation's sign, as they do in iron.", "r²SCAN puts the magnetic metals Cr, Fe and Co too low in energy beside many of their compounds, so one that has been made can seem unstable, most of all where that element is among its competing phases.", "In our tests r²SCAN made most magnetic metals' net moments too large, a few by over half. A weak moment can be several times too large, and even a large one may not be real."], "caution": "Some of these results are doubtful; see the notes after them.", "structure": {"cell": {"a": 8.381, "b": 3.75, "c": 6.113, "beta": 100.03}, "sites": [["Co", "2a", 0, 0, 0], ["Co", "4i", 0.1498, 0, 0.4314], ["Pd", "4i", 0.2917, 0, 0.853], ["Pd", "4i", 0.4291, 0, 0.292]], "relaxed_in": "r²SCAN", "starting_structure": "a calculated one from the Alexandria database"}, "values": {"magnetic_order": "ferromagnetic", "kind_of_order_is_decided_in_this_method": true, "net_moment_μB_per_formula_unit": 7.47, "magnetisation_T": 0.92, "site_moments_μB": {"Co1": 2.24, "Co2": 2.22, "Pd1": 0.33, "Pd2": 0.28}, "spin_polarisation_at_fermi_level_percent": -66, "list_of_orders": [{"order": "parallel spins", "energy_meV_per_magnetic_atom": 0}, {"order": "spins opposed in none of the Co2–Co2 pairs at 2.56 Å, half of the Co1–Co2 pairs at 2.71 Å and none of the Co2–Co2 pairs at 2.78 Å", "energy_meV_per_magnetic_atom": 70}, {"order": "spins opposed in none of the Co2–Co2 pairs at 2.56 Å, none of the Co1–Co2 pairs at 2.71 Å and all of the Co2–Co2 pairs at 2.78 Å", "energy_meV_per_magnetic_atom": 87}, {"order": "spins opposed in all of the Co2–Co2 pairs at 2.56 Å, none of the Co1–Co2 pairs at 2.71 Å and all of the Co2–Co2 pairs at 2.78 Å", "energy_meV_per_magnetic_atom": 139}]}, "ground_state": {"method": "r²SCAN", "program": "dft", "energy_above_hull_meV_per_atom": 56}, "notes_on_the_results": {"notes": ["By their coarse meshes of k-points, the list's energies can be several meV off.", "The polarisation is averaged over about 0.1 eV, and is negative since it favours the minority spin.", "This is the lowest state found from 16 collinear starts. The list's distances and energies, per Co, are from rougher runs with fewer k-points, on the structure relaxed from parallel spins. With the two compared states relaxed and with the full k-points, the best other state lies 63 meV per Co higher. The list leaves out further states, from +107 up."]}}